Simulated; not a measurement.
{"formula": "KHg(SCN)3", "space_group": "P2_1/m", "property": "lattice thermal conductivity", "of": {"temperature_K": 300}, "method": {"name": "harmonic phonons by finite displacements in r²SCAN", "program": "Our DFT code for the forces and phonopy 4.13 for the interpolation, with our own scripts for the force constants and sums", "known_error": "In our tests of r²SCAN, 11 of 136 crystals with a measured structure had an imaginary mode, and in 7 crystals whose lowest mode was at 20i to 73i cm⁻¹, VASP's lay within 9 cm⁻¹ of it."}, "notes": ["Wavevectors q are in the reciprocal axes of the conventional cell.", "The values leave out spin–orbit coupling.", "The remaining notes are on the crystal's structure and ground state.", "The gap in r²SCAN is typically 20 to 30% too narrow, by our tests."], "values": {"conductivity_W_per_m_K": null}, "structure": {"cell": {"a": 11.028, "b": 4.073, "c": 11.386, "beta": 115.49}, "sites": [["K", "2e", 0.2118, 0.25, 0.0957], ["Hg", "2e", 0.7753, 0.25, 0.3559], ["C", "2e", 0.4744, 0.25, 0.8559], ["C", "2e", 0.704, 0.25, 0.599], ["C", "2e", 0.9672, 0.25, 0.2146], ["N", "2e", 0.5874, 0.25, 0.8758], ["N", "2e", 0.7665, 0.25, 0.7118], ["N", "2e", 0.9405, 0.25, 0.1037], ["S", "2e", 0.0073, 0.25, 0.3726], ["S", "2e", 0.3145, 0.25, 0.829], ["S", "2e", 0.6063, 0.25, 0.4404]], "relaxed_in": "r²SCAN", "starting_structure": "a measured one from the Crystallography Open Database"}, "ground_state": {"method": "r²SCAN", "program": "our DFT code", "energy_above_hull_meV_per_atom": 247, "magnetic_order": "none"}, "notes_on_the_results": {"notes": ["No conductivity was calculated, since the Boltzmann equation needs every phonon to be real.", "There are imaginary modes at 4 of the 8 wavevectors that were calculated. The lowest calculated mode is 24i cm⁻¹ at q = (1/2, 0, 1/2). It has 65% of its kinetic energy on S and 15% on N, and moves the atoms mostly along b. S moves furthest. So the crystal would probably distort at 0 K, unless zero-point motion prevents it. Heat can make such a structure stable, which harmonic phonons can't show."]}, "run_times": {"this_property": ["Our DFT code, r²SCAN single point, 179 runs: from 16 s (22 atoms, 96 k-points) to 2.1 min (44 atoms, 48 k-points) on 16 vCPUs (Intel Xeon), summing to 2.9 h.", "Our DFT code, r²SCAN DFPT permittivity and Born charges with their ground state (22 atoms, 40 k-points, further k-points of its own for the field's response): 49 s on 16 vCPUs (Intel Xeon).", "phonopy, phonon spectrum and thermal properties from given force constants (22 atoms): 5 s on 4 vCPUs (AMD EPYC).", "phonopy, phonon density of states from given force constants (22 atoms): 3 s on 4 vCPUs (AMD EPYC).", "Together these used 46 vCPU-hours."]}}